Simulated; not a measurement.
{"formula": "CaNi2Cu4", "space_group": "I4/mmm", "property": "optical response and colour of a metal", "method": {"name": "r²SCAN", "program": "dft", "known_error": "In our tests on 21 metals, its reflectance near 633 nm missed the measured one by 4 percentage points in the median, but by 19 to 28 in copper, TiN and AuAl₂, and in an earlier test by 38 in VN."}, "notes": ["The spectrum is that of independent particles, without local fields or spin–orbit coupling. The free electrons' damping isn't calculated, but taken as 0.1 eV. The transitions between bands are smeared by 0.1 eV, and their lifetimes, which would smooth peaks and dips, are left out.", "A reflectance is a flat surface's at normal incidence, and the colour is that of its mirror reflection in daylight. They and ε are means over polarisations. The film is free-standing and has that mean ε, and the sunlight is AM1.5G. The sphere is far smaller than the wavelength, and a value for a range is a mean over photon energy.", "r²SCAN puts the filled d bands of Cu too high, so any transitions from them begin too low, in a true metal by some tenths of an eV.", "The lowest plasmon is taken as the first energy at which ε₁ rises through zero with an ε₂ under 2, or under 5 if that zero is sharp. The strongest peak of energy loss can lie far higher. Over 8 eV ε₁ often grazes zero, so the plasmon can be many eV wide, and another zero could have counted. Its energy hasn't been tested against measurement."], "structure": {"cell": {"a": 6.218, "c": 4.806}, "sites": [["Ca", "2a", 0, 0, 0], ["Ni", "4d", 0, 0.5, 0.25], ["Cu", "8h", 0.3044, 0.3044, 0]], "relaxed_in": "r²SCAN", "starting_structure": "a calculated one from the Alexandria database"}, "values": {"unscreened_plasma_energy_of_free_electrons_eV": 4.12, "least_unscreened_plasma_energy_over_polarisations_eV": 3.54, "polarisation_of_plasmon_and_onset": "across c", "lowest_plasmon_eV": 8.22, "interband_onset_eV": null, "reflectance_percent": {"450 nm": 55, "550 nm": 58, "633 nm": 58, "650 nm": 58}, "permittivity_at_633_nm": {"ε1": -4.3, "ε2": 18}, "interband_ε2": {"0.5 eV": 76, "0.75 eV": 52, "1 eV": 42, "1.25 eV": 32, "1.5 eV": 26, "2 eV": 18, "3 eV": 11, "5 eV": 5.8}, "plasmonic_quality_−ε1/ε2_at_633_nm": 0.24, "colour_CIELAB": {"L*": 81, "a*": -1, "b*": 2, "C*": 2}, "sunlight_absorbed_by_an_opaque_piece_percent": 37, "daylight_through_a_10_nm_film_percent": 25, "width_of_hyperbolic_range_eV": 0.0, "absorption_of_a_small_sphere_in_water_um2_per_um3": {"400 to 700 nm": 18, "700 to 1350 nm": 5.0}, "mean_interband_ε2_from_800_to_2500_nm": 43}, "ground_state": {"method": "r²SCAN", "program": "dft", "energy_above_hull_meV_per_atom": 77, "magnetic_order": "none"}, "notes_on_the_results": {"notes": ["The free electrons' plasma energy is 4.12 eV (4.4 across c and 3.5 along c). The plasmon is given for light polarised across c, where the crystal conducts best. With the transitions between bands, the lowest plasmon lies at 8.22 eV, where that polarisation's ε₁ rises through zero and ε₂, with the free electrons' part, is 1.8.", "For light polarised across c, the ε₂ of the transitions between bands is already over 1 at 0.3 eV, the lowest energy that is looked at, so no onset is given. A clear window, in which it stays under 1 just above the plasmon, is looked for only where the plasmon lies under 5 eV.", "At 633 nm, depending on the polarisation, it reflects 56% across c and 62% along c, a contrast of 6 points.", "The absorption of a small sphere of it in water has no strong, clear peak between 0.5 and 5 eV, but rises to 84 μm² per μm³ by 5 eV. The sphere's plasmon needs ε₁ near −3.5 and a small ε₂.", "From 0.32 eV to 0.45 eV, ε₁ is negative for one polarisation and positive for another. But to count as hyperbolic it has to be larger in size than ε₂ in both, and no such range is 0.05 eV wide. Within that stretch it comes nearest at 0.37 eV, where ε is −89 + 92i across c and 13 + 129i along c."]}, "run_times": {"this_property": ["r²SCAN single point with independent-particle optics (7 atoms, 9×9×9 k-mesh, 107 bands, k·p interpolation between the k-points): 59 s on 4 vCPUs (AMD EPYC)."]}}